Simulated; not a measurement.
{"formula": "Ba2CaRe2N6", "space_group": "C2/m", "property": "refractive index and optical absorption", "method": {"name": "r²SCAN by independent particles, moved to HSE06's gap, without excitons, local fields, phonons or spin–orbit coupling", "program": "dft", "known_error": "In our tests on 54 crystals with direct gaps over 1.2 eV, it missed the refractive index measured below the gap by 3% on average, while Abbe numbers were about a quarter too high, and absorption near the edge was often only half the measured."}, "notes": ["If p, d or f levels of Re form a band edge, spin–orbit coupling mixes them, which can brighten a weak or forbidden transition, though not one that parity forbids, and can shrink the spread between polarisations.", "The onsets share the error of HSE06's gap. In our tests on 150 semiconductors to which it gave 1 to 4 eV, HSE06 missed the measured gap by 0.3 eV on average, and was up to about 1 eV too narrow in ionic ones.", "Coordinates of k are in the reciprocal axes of the conventional cell.", "The remaining notes are on the crystal's structure and ground state.", "The gap in r²SCAN is typically 20 to 30% too narrow, by our tests."], "values": {"refractive_index_at_long_wavelengths": 2.31, "electronic_permittivity": 5.32, "refractive_index_at_589_nm": 2.42, "refractive_index_at_589_nm_by_polarisation": {"at 15° from c": 2.21, "along b": 2.51, "at 17° from a": 2.53}, "birefringence_at_long_wavelengths": 0.291, "birefringence_at_589_nm": 0.319, "abbe_number": 14, "onset_of_direct_absorption_at_1_per_μm_eV": 3.11, "onset_above_band_gap_eV": 0.26, "onset_of_direct_absorption_at_10_per_μm_eV": 3.75, "direct_absorption_at_589_nm_per_μm": 0, "efficiency_of_an_ideal_solar_cell_0.5_μm_thick_by_direct_absorption_percent": 3.1}, "structure": {"cell": {"a": 10.776, "b": 6.174, "c": 7.231, "beta": 122.06}, "sites": [["Ba", "4i", 0.2123, 0, 0.6974], ["Ca", "2a", 0, 0, 0], ["Re", "4i", 0.4646, 0, 0.2953], ["N", "4i", 0.2706, 0, 0.1375], ["N", "8j", 0.0513, 0.2617, 0.2814]], "relaxed_in": "r²SCAN", "starting_structure": "a calculated one from the Alexandria database"}, "ground_state": {"method": "r²SCAN", "program": "dft", "energy_above_hull_meV_per_atom": 0, "magnetic_order": "none"}, "notes_on_the_results": {"notes": ["Every transition is moved up by 0.88 eV, which makes the least direct gap 3.04 eV, as in HSE06. The band gap in HSE06 is 2.85 eV, and without phonons nothing is absorbed between the two.", "The transition across r²SCAN's least direct gap, at the zone-boundary point k = (0.5, 0.5, 0), is weak: its Kane energy 2|p|²/m is 0.03 eV, as a mean over polarisations. The first transition at that point whose mean Kane energy is 1 eV or more lies 2.24 eV higher.", "Some polarisation reaches 1 per μm at 3.09 eV, and at 3.26 eV all of them do, a spread of 0.17 eV. The first polarisation lies at 27° from a and the last nearly perpendicular to the ab plane, 73° apart.", "Up to 10 eV, the mean ε₂, smoothed by 0.1 eV, has peaks of 5.1 at 4.9 eV, 8.5 at 6.2 eV, 7.6 at 6.8 eV and 6.2 at 8.5 eV.", "Sunlight (AM1.5G) offers 2.7 mA/cm² above the band gap of 2.85 eV, of which a film 500 nm thick on a mirror, with no reflection at its front, absorbs 1.4 by direct transitions. With only the radiative loss of a perfect absorber with that gap, a film's efficiency would be 3.1%."]}, "run_times": {"this_property": ["HSE06 single point with band energies (11 atoms, 48 k-points, bands at 8 k-points): 32 s on 16 vCPUs (Intel Xeon).", "r²SCAN single point with independent-particle optics (11 atoms, 100 k-points, 111 bands, k·p interpolation between the k-points): 51 s on 4 vCPUs (Intel Xeon).", "r²SCAN single point with independent-particle optics (11 atoms, 100 k-points, 1 k-point for the optics, 43 empty bands): 14 s on 4 vCPUs (AMD EPYC).", "Together these used 13 vCPU-minutes."]}}